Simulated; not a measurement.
{"formula": "Mg8IrAg2", "space_group": "C2/m", "property": "orbital make-up of the electronic states", "method": {"name": "r²SCAN, with Löwdin's projections of the states", "program": "our DFT code", "known_error": "In our tests on 61 crystals, our DFT code and VASP agreed within 0.05 eV on a centre and 1 point on a share nine times in ten, but another choice of orbitals often changes a share by 10 to 60% of itself, and typically moves a centre by 0.1 eV, or by 0.3 for an early metal's d and 0.7 for a metal's p."}, "notes": ["Our DFT code projects the states on free atoms' orbitals, made orthogonal by Löwdin's method, and our own script averages over energy, so counts and shares are approximate.", "A shell's centre is the mean energy of the middle 80% of its filled states, over all its element's atoms, and its marks are the means around their 10% and 90% points. Its count includes its share of the bonds, so a formally empty shell has one too.", "Energies are from the Fermi level, and states are counted down to −12 eV. A shell may have gaps between its marks, so its centre is a mean and needn't be a level. Weight in a distant band can pull a mark far out, and the centre too.", "Densities of states are of both spins, and are converged to about 5%, except beside narrow peaks and in dips. Those at the Fermi level are averaged over about 0.1 eV, so beside a steep edge they take in its tail.", "These states are calculated without spin–orbit coupling, which would split Ir 5d."], "caution": "Some of these results are doubtful; see the notes after them.", "values": {"filled_shells": {"Ir 5d": {"electrons_per_atom": 8.8, "centre_eV": -2.28, "lower_mark_eV": -3.2, "upper_mark_eV": -1.2}, "Ag 4d": {"electrons_per_atom": 9.9, "centre_eV": -5.47, "lower_mark_eV": -5.8, "upper_mark_eV": -5.1}}, "states_at_the_fermi_level_per_eV_per_atom": 0.34, "mean_states_per_eV_per_atom_in_ranges_from_the_fermi_level": {"−1.5 to 0 eV": 0.37, "−0.3 to 0 eV": 0.36, "0 to 0.3 eV": 0.33, "0 to 1.5 eV": 0.31}, "shares_at_the_fermi_level_percent": {"Ir 5d": 12, "Ag 4d": 1, "the rest": 87}, "states_at_the_fermi_level_per_eV_per_atom_of_its_element": {"Ir 5d": 0.44, "Ag 4d": 0.022}}, "structure": {"cell": {"a": 14.997, "b": 4.61, "c": 6.665, "beta": 112.85}, "sites": [["Mg", "4i", 0.1094, 0, 0.4232], ["Mg", "4i", 0.1599, 0, 0.9191], ["Mg", "4i", 0.3252, 0, 0.772], ["Mg", "4i", 0.4795, 0, 0.2184], ["Ir", "2a", 0, 0, 0], ["Ag", "4i", 0.3133, 0, 0.3307]], "relaxed_in": "r²SCAN", "starting_structure": "a calculated one from the Alexandria database"}, "ground_state": {"method": "r²SCAN", "program": "our DFT code", "energy_above_hull_meV_per_atom": 44, "magnetic_order": "none"}, "notes_on_the_results": {"notes": ["Within 1.5 eV of the Fermi level the density of states, per eV and atom and averaged over about 0.1 eV, is highest (0.45) at −1.15 eV. Within 1.5 eV of the Fermi level it is lowest (0.26) at the upper end of that range.", "The rest of the states lies in shells that aren't named, such as most elements' outer s, or in no orbital, as between the atoms. At the Fermi level it is so large that the named shells are a poor description. Most metals' empty p shells aren't projected on, so their neighbours' counts and shares take in part of that weight."]}, "run_times": {"this_property": ["Our DFT code, r²SCAN single point with density of states (11 atoms, 384 k-points, 2,475-point k-mesh for the density of states): 73 s on 16 vCPUs (Intel Xeon)."]}}